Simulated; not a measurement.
{"material": "amorphous Ti₀.₇Ga₀.₃O₁.₃₅N₀.₃₄ on 4H-SiC", "family": "amorphous insulators on GaN and silicon carbide", "design": {"channel": "4H-SiC", "host": "Ti", "guest": "Ga", "share": 0.3, "nitrogen": 0.2}, "what": "one cell of amorphous Ti₀.₇Ga₀.₃O₁.₃₅N₀.₃₄", "formula": "Ga12Ti29N14O55", "method": "Quenched from the melt with the learned potential PET-MAD, which also gave the vibrations, and relaxed with its cell in r²SCAN (our DFT code). The gap with vibrations is from one snapshot, so its difference from the gap at rest is noisy. A gap is at Γ. It passes over one filled level for every 20 anions, and up to as many empty ones that are spread over fewer than ten atoms. The optical permittivity is from r²SCAN in VASP.", "check_against_measurements": {"summary": "Barriers for holes were compared with 18 photoemission values from three groups, mostly of simple oxides on GaN. A change of insulator within one group's values was 0.63 eV off, against 1.03 eV for predicting no change, but among the metal oxides alone it was hardly better than predicting no change. Barriers for electrons failed the same check (1.6 eV off, no better than no change), and oxynitrides, the interface's own dipole and the other properties are unchecked.", "properties": {"barrier for holes": {"bar": "missed, with an error in a change of 0.63 eV, where 0.5 was allowed and predicting no change gives 1.03", "least_change_taken_as_resolved": "0.65 eV"}}, "failed": {"barrier for electrons": "an error in a change of 1.63 eV, against a bar of 0.50 and 1.60 for predicting no change"}}, "known_limit": "Against 12 measured cases on GaN and SiC, ten of this method's conduction edges were within about 0.8 eV, as often high as low. MgO's was about 3 eV too low, and that of an oxide of Al and Ti 1.5 eV too high. So a change in the barrier for electrons between insulators was no better than predicting none.", "caveats": ["By our own rule, a cell is partly crystallised if its cations' strongest Bragg peak is over half a perfect crystal's. Glassy ones have 0.15 to 0.4 of it, and some lie between.", "The hybrid's gaps of these glasses can miss those of real films by about 2 eV either way. Silica's is 9.9 eV against a measured 8.9 (Afanas'ev and Stesmans, 2000), and MgO's barriers on GaN are 2.3 eV for holes and 0.1 for electrons, against a measured 1.2 and 2.8 (Supardan and colleagues, 2019)."], "quench_ps": 14.7, "partly_crystallised": false, "gap_ev": {"r2scan": 2.779, "hse06": 3.901, "dielectric_dependent_pbe0": 4.388, "dielectric_dependent_pbe0_with_vibrations": 4.375}, "cations": {"Ga": {"anions_around": 4.083, "median_bond_angstrom": 1.889}, "Ti": {"anions_around": 5.103, "median_bond_angstrom": 1.923}}, "largest_force_left_ev_angstrom": 0.038, "structure_from_learned_potential": {"lattice_angstrom": [[11.428, 0.0, 0.0], [0.0, 11.428, 0.0], [0.0, 0.0, 11.428]], "sites_fractional": [["Ga", 0.1788, 0.1828, 0.8147], ["O", 0.7404, 0.4586, 0.2927], ["O", 0.1947, 0.4738, 0.3529], ["Ga", 0.2569, 0.4223, 0.7399], ["O", 0.1259, 0.0377, 0.7503], ["N", 0.3602, 0.7266, 0.2767], ["O", 0.5624, 0.1517, 0.1449], ["Ti", 0.7386, 0.3946, 0.4503], ["O", 0.2908, 0.3632, 0.9102], ["O", 0.7658, 0.1285, 0.5942], ["O", 0.0023, 0.0741, 0.522], ["O", 0.6012, 0.3476, 0.5135], ["O", 0.6388, 0.8836, 0.2542], ["N", 0.4891, 0.7287, 0.5662], ["Ti", 0.7767, 0.9417, 0.2196], ["Ga", 0.9846, 0.0499, 0.6806], ["Ti", 0.141, 0.5932, 0.4743], ["O", 0.452, 0.9804, 0.6684], ["Ga", 0.9825, 0.5558, 0.9618], ["Ti", 0.6436, 0.5843, 0.2549], ["O", 0.811, 0.0442, 0.3445], ["Ga", 0.8783, 0.4142, 0.2026], ["Ti", 0.7292, 0.4008, 0.89], ["O", 0.1866, 0.4819, 0.5816], ["Ti", 0.1191, 0.5344, 0.2148], ["O", 0.2924, 0.7442, 0.968], ["O", 0.1225, 0.5441, 0.8911], ["O", 0.3246, 0.1016, 0.8014], ["O", 0.9582, 0.7161, 0.9916], ["Ti", 0.1304, 0.0678, 0.4348], ["Ti", 0.9064, 0.7749, 0.6235], ["O", 0.4818, 0.2031, 0.9318], ["O", 0.971, 0.7722, 0.7639], ["O", 0.7311, 0.6442, 0.1275], ["Ti", 0.4242, 0.8378, 0.9933], ["Ti", 0.5031, 0.8914, 0.5409], ["N", 0.4928, 0.5397, 0.2445], ["Ti", 0.0007, 0.8033, 0.3642], ["O", 0.2345, 0.5704, 0.1114], ["N", 0.5036, 0.9793, 0.9384], ["N", 0.2707, 0.6898, 0.4893], ["Ti", 0.4754, 0.8559, 0.2377], ["Ga", 0.674, 0.9674, 0.949], ["O", 0.428, 0.5385, 0.9856], ["O", 0.7234, 0.3496, 0.7342], ["Ga", 0.8811, 0.1881, 0.3152], ["Ti", 0.6535, 0.6364, 0.5705], ["Ti", 0.4913, 0.0918, 0.8062], ["Ti", 0.6487, 0.7023, 0.9853], ["O", 0.1584, 0.3009, 0.7169], ["Ti", 0.3988, 0.6254, 0.1491], ["N", 0.9644, 0.5374, 0.1323], ["O", 0.8704, 0.9388, 0.66], ["Ti", 0.2347, 0.2859, 0.0445], ["Ti", 0.7949, 0.9956, 0.5146], ["Ga", 0.8915, 0.6927, 0.1381], ["O", 0.8709, 0.4578, 0.9068], ["Ti", 0.5416, 0.357, 0.662], ["O", 0.9154, 0.1678, 0.7654], ["N", 0.7455, 0.8219, 0.9437], ["O", 0.6313, 0.3659, 0.0369], ["O", 0.6648, 0.5646, 0.9005], ["O", 0.0851, 0.2122, 0.9489], ["N", 0.5154, 0.7456, 0.1012], ["O", 0.7554, 0.7264, 0.6456], ["O", 0.6717, 0.0503, 0.8101], ["N", 0.8359, 0.2581, 0.1721], ["O", 0.3772, 0.3338, 0.1119], ["N", 0.1286, 0.9114, 0.3689], ["O", 0.5177, 0.7309, 0.8748], ["O", 0.1411, 0.3534, 0.163], ["O", 0.2208, 0.2522, 0.4297], ["Ti", 0.1161, 0.3142, 0.3178], ["N", 0.8982, 0.8251, 0.2306], ["O", 0.8861, 0.8557, 0.4668], ["Ti", 0.4356, 0.6261, 0.4082], ["Ti", 0.267, 0.5919, 0.9293], ["O", 0.8394, 0.2796, 0.4388], ["O", 0.6143, 0.6507, 0.4003], ["O", 0.0159, 0.6902, 0.5233], ["O", 0.5223, 0.4042, 0.8303], ["O", 0.3812, 0.3508, 0.6409], ["O", 0.9905, 0.4101, 0.326], ["O", 0.7674, 0.5267, 0.5301], ["O", 0.2716, 0.8304, 0.7062], ["O", 0.5643, 0.2016, 0.7055], ["O", 0.0856, 0.6639, 0.3107], ["O", 0.2453, 0.0321, 0.5409], ["Ga", 0.3378, 0.6958, 0.6463], ["Ti", 0.4678, 0.3645, 0.9882], ["O", 0.5724, 0.5381, 0.6713], ["N", 0.3361, 0.5769, 0.7693], ["Ti", 0.2768, 0.9828, 0.6873], ["N", 0.3963, 0.939, 0.1301], ["Ti", 0.4412, 0.091, 0.0634], ["O", 0.4175, 0.9093, 0.4026], ["Ti", 0.7395, 0.1839, 0.7429], ["Ga", 0.2925, 0.3788, 0.502], ["Ti", 0.5068, 0.5736, 0.8217], ["Ga", 0.9043, 0.8361, 0.8958], ["N", 0.7765, 0.2278, 0.9279], ["O", 0.9365, 0.9948, 0.9251], ["O", 0.6536, 0.9288, 0.513], ["O", 0.0454, 0.1656, 0.3128], ["Ga", 0.2682, 0.8235, 0.3832], ["O", 0.4062, 0.4855, 0.4562], ["O", 0.7503, 0.0354, 0.0834], ["Ti", 0.7051, 0.2157, 0.0817], ["Ti", 0.9318, 0.1508, 0.9267], ["O", 0.2822, 0.1388, 0.0585]]}, "structure_after_r2scan": {"lattice_angstrom": [[11.245, 0.009, 0.021], [0.009, 11.365, -0.242], [0.021, -0.242, 11.735]], "sites_fractional": [["Ga", 0.1927, 0.207, 0.8202], ["O", 0.7363, 0.458, 0.2941], ["O", 0.1977, 0.4825, 0.3439], ["Ga", 0.2471, 0.4408, 0.7135], ["O", 0.1313, 0.0593, 0.7452], ["N", 0.3594, 0.7249, 0.2794], ["O", 0.5598, 0.1591, 0.1528], ["Ti", 0.7273, 0.3889, 0.4446], ["O", 0.2935, 0.3179, 0.916], ["O", 0.7695, 0.1212, 0.5968], ["O", 0.0063, 0.0851, 0.515], ["O", 0.5977, 0.3349, 0.5197], ["O", 0.6411, 0.8768, 0.2524], ["N", 0.4907, 0.7284, 0.5689], ["Ti", 0.7734, 0.9476, 0.2134], ["Ga", 0.9934, 0.064, 0.6689], ["Ti", 0.1386, 0.5957, 0.4722], ["O", 0.4558, 0.9766, 0.6688], ["Ga", 0.9881, 0.5459, 0.9694], ["Ti", 0.6444, 0.5868, 0.2574], ["O", 0.8167, 0.0415, 0.3424], ["Ga", 0.8775, 0.4155, 0.2062], ["Ti", 0.7312, 0.3917, 0.8977], ["O", 0.1927, 0.4766, 0.5643], ["Ti", 0.1184, 0.5416, 0.2158], ["O", 0.2779, 0.7651, 0.9604], ["O", 0.1305, 0.5296, 0.9008], ["O", 0.3306, 0.1054, 0.8011], ["O", 0.9611, 0.7089, 0.9905], ["Ti", 0.1401, 0.0795, 0.4312], ["Ti", 0.9131, 0.7709, 0.6258], ["O", 0.491, 0.1944, 0.9407], ["O", 0.9647, 0.7697, 0.767], ["O", 0.7287, 0.6438, 0.129], ["Ti", 0.4201, 0.8378, 0.998], ["Ti", 0.5122, 0.8907, 0.5415], ["N", 0.494, 0.5369, 0.2442], ["Ti", 0.0025, 0.8212, 0.3413], ["O", 0.2249, 0.5885, 0.115], ["N", 0.501, 0.9733, 0.9415], ["N", 0.2713, 0.6944, 0.4877], ["Ti", 0.4758, 0.8523, 0.2383], ["Ga", 0.6747, 0.9633, 0.9479], ["O", 0.4071, 0.5386, 0.9786], ["O", 0.7193, 0.3423, 0.7442], ["Ga", 0.8815, 0.1887, 0.3123], ["Ti", 0.6509, 0.6337, 0.5725], ["Ti", 0.494, 0.0832, 0.8104], ["Ti", 0.6446, 0.697, 0.9905], ["O", 0.151, 0.3177, 0.7251], ["Ti", 0.3955, 0.6192, 0.1526], ["N", 0.9621, 0.5376, 0.1354], ["O", 0.89, 0.9396, 0.6461], ["Ti", 0.2284, 0.2765, 0.0544], ["Ti", 0.808, 0.9924, 0.5088], ["Ga", 0.8887, 0.6939, 0.1318], ["O", 0.8737, 0.451, 0.9117], ["Ti", 0.5431, 0.3494, 0.6659], ["O", 0.9137, 0.1662, 0.7665], ["N", 0.7443, 0.8152, 0.9502], ["O", 0.6271, 0.3643, 0.0339], ["O", 0.6572, 0.5567, 0.9061], ["O", 0.0873, 0.2126, 0.9524], ["N", 0.5068, 0.7381, 0.1027], ["O", 0.7546, 0.7285, 0.6406], ["O", 0.6742, 0.0404, 0.8109], ["N", 0.8324, 0.2574, 0.1757], ["O", 0.371, 0.3492, 0.1109], ["N", 0.1374, 0.9234, 0.3614], ["O", 0.513, 0.7256, 0.8831], ["O", 0.1326, 0.3599, 0.1645], ["O", 0.2287, 0.2559, 0.4174], ["Ti", 0.1155, 0.3229, 0.316], ["N", 0.9015, 0.8373, 0.213], ["O", 0.9003, 0.8431, 0.4592], ["Ti", 0.4366, 0.6297, 0.4077], ["Ti", 0.2657, 0.6099, 0.9216], ["O", 0.8331, 0.2767, 0.4371], ["O", 0.6156, 0.6523, 0.4028], ["O", 0.0203, 0.6668, 0.553], ["O", 0.506, 0.402, 0.8285], ["O", 0.3807, 0.3508, 0.6343], ["O", 0.986, 0.4148, 0.3307], ["O", 0.7609, 0.5186, 0.5285], ["O", 0.2615, 0.8405, 0.6954], ["O", 0.5613, 0.1939, 0.7115], ["O", 0.0736, 0.6709, 0.3221], ["O", 0.2507, 0.0442, 0.5391], ["Ga", 0.3355, 0.7035, 0.6436], ["Ti", 0.4537, 0.3565, 0.9812], ["O", 0.5725, 0.5349, 0.6765], ["N", 0.3281, 0.586, 0.7624], ["Ti", 0.2767, 0.9931, 0.6818], ["N", 0.401, 0.9402, 0.1369], ["Ti", 0.4437, 0.0897, 0.0705], ["O", 0.4262, 0.9053, 0.4075], ["Ti", 0.7378, 0.1757, 0.745], ["Ga", 0.3093, 0.3757, 0.4922], ["Ti", 0.5056, 0.5685, 0.8208], ["Ga", 0.9055, 0.8297, 0.9015], ["N", 0.7769, 0.2223, 0.9317], ["O", 0.9343, 0.9915, 0.9259], ["O", 0.6656, 0.9209, 0.5077], ["O", 0.0475, 0.1717, 0.3116], ["Ga", 0.2707, 0.8271, 0.3879], ["O", 0.4171, 0.4877, 0.4537], ["O", 0.7424, 0.0353, 0.0834], ["Ti", 0.701, 0.2192, 0.0828], ["Ti", 0.9348, 0.1477, 0.9219], ["O", 0.2833, 0.1354, 0.0833]]}, "run_times": ["r²SCAN and HSE06 on the channel's crystal in our DFT code (8 atoms): 8 s on 16 vCPUs (Intel Xeon).", "melt, quench and vibrations of the glass with PET-MAD, 6 runs (110 atoms): 1,100 to 2,588 s each on 4 vCPUs (AMD EPYC, Intel Xeon).", "r²SCAN relaxation of the glass in our DFT code, 6 runs (110 atoms): 147 to 599 s each on 16 vCPUs (Intel Xeon).", "levels of the glass in our DFT code, once with HSE06 and twice with dielectric-dependent PBE0, 6 runs (110 atoms): 507 to 855 s each on 16 vCPUs (Intel Xeon).", "melt and quench of the insulator on the channel with PET-MAD, 10 runs (286 atoms): 1,445 to 2,382 s each on 16 vCPUs (AMD EPYC).", "r²SCAN relaxation of the stack in our DFT code, 10 runs (382 atoms): 236 to 511 s each on 16 vCPUs (Intel Xeon)."]}